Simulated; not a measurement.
{"formula": "Sr2HfS4", "space_group": "Pbam", "property": "Seebeck coefficient against doping and temperature", "of": {"carriers": "holes"}, "method": {"name": "Boltzmann equation at a constant relaxation time, on r²SCAN's bands with spin–orbit coupling and without rVV10", "program": "The DFT code and BoltzTraP2 26.3.1", "known_error": "In our only tests with gaps over 1 eV in r²SCAN, on three oxides and TiCoSb, whose gaps reach 2.2 eV, it fell short of all 14 measured coefficients, typically by a third. Our checks add no k-points between the lines that a note describes, so a value can occasionally be off by several times what they show, above all where many bands cross near an edge, as in a supercell."}, "notes": ["Each mass is that of one parabolic band with as many holes and the same conductivity or Seebeck coefficient.", "The values without an axis are for grains of all orientations side by side.", "While one sign of carrier conducts, the coefficient depends on how the relaxation time changes with energy, and not on its length. The second set of values has scattering in proportion to the density of states, which in doped crystals missed measurements by more, nearly always falling short, and sometimes had the wrong sign.", "Doping only moves the Fermi level in the static crystal's bands, which is crude at 10²¹ per cm³. Phonon drag and polarons are left out, and whether the crystal can be so doped or so heated isn't calculated.", "The remaining notes are on the crystal's structure and ground state.", "The gap in r²SCAN+rVV10 is typically 20 to 30% too narrow, by our tests."], "structure": {"cell": {"a": 7.314, "b": 11.854, "c": 3.977}, "sites": [["Sr", "4g", 0.089, 0.3194, 0], ["Hf", "2b", 0, 0, 0.5], ["S", "4g", 0.2208, 0.0505, 0], ["S", "4h", 0.1231, 0.8033, 0.5]], "relaxed_in": "r²SCAN+rVV10", "starting_structure": "a calculated one from the Alexandria database"}, "values": {"net_doping_per_cm3": [1e+18, 1e+19, 1e+20, 1e+21], "seebeck_coefficient_microvolt_per_K": {"300 K": [468, 275, 119, 45], "600 K": [587, 390, 210, 84], "900 K": [660, 463, 273, 119]}, "seebeck_coefficient_with_scattering_by_density_of_states_microvolt_per_K": {"300 K": [401, 209, 58, 7], "600 K": [502, 306, 127, 20], "900 K": [567, 370, 182, 40]}, "seebeck_coefficient_by_axis_microvolt_per_K": {"a": {"300 K": [480, 288, 132, 37], "600 K": [598, 401, 217, 76], "900 K": [666, 468, 276, 119]}, "b": {"300 K": [459, 266, 111, 48], "600 K": [579, 383, 205, 86], "900 K": [655, 458, 269, 114]}, "c": {"300 K": [473, 280, 122, 45], "600 K": [590, 393, 211, 86], "900 K": [664, 466, 276, 126]}}, "conductivity_over_relaxation_time_1e18_per_ohm_m_s": {"300 K": [0.034, 0.33, 2.9, 21], "600 K": [0.028, 0.27, 2.6, 19], "900 K": [0.023, 0.23, 2.2, 17]}, "conductivity_over_relaxation_time_by_axis_1e18_per_ohm_m_s": {"a": {"300 K": [0.017, 0.17, 1.6, 13], "600 K": [0.016, 0.16, 1.5, 11], "900 K": [0.014, 0.14, 1.3, 10]}, "b": {"300 K": [0.048, 0.47, 3.8, 26], "600 K": [0.036, 0.36, 3.3, 24], "900 K": [0.029, 0.29, 2.8, 21]}, "c": {"300 K": [0.037, 0.36, 3.3, 23], "600 K": [0.031, 0.31, 2.9, 22], "900 K": [0.026, 0.26, 2.5, 20]}}, "undoped_seebeck_coefficient_microvolt_per_K": {"900 K": -265}, "undoped_seebeck_coefficient_with_scattering_by_density_of_states_microvolt_per_K": {"900 K": -205}, "undoped_seebeck_coefficient_by_axis_microvolt_per_K": {"a": {"900 K": 219}, "b": {"900 K": 878}, "c": {"900 K": -694}}, "undoped_conductivity_over_relaxation_time_1e18_per_ohm_m_s": {"900 K": 7.7e-05}, "undoped_conductivity_over_relaxation_time_by_axis_1e18_per_ohm_m_s": {"a": {"900 K": 3.1e-05}, "b": {"900 K": 4.5e-05}, "c": {"900 K": 0.00016}}, "undoped_carriers_of_each_sign_per_cm3": {"900 K": 1300000000000000.0}, "fermi_level_below_the_valence_band_top_eV": {"300 K": [-0.07, -0.01, 0.08, 0.28], "600 K": [-0.22, -0.1, 0.04, 0.26], "900 K": [-0.39, -0.21, -0.02, 0.23]}, "conductivity_mass_in_electron_masses": {"300 K": [0.83, 0.84, 0.98, 1.4], "600 K": [1.0, 1.0, 1.1, 1.5], "900 K": [1.2, 1.2, 1.3, 1.6]}, "seebeck_mass_in_electron_masses": {"300 K": [0.82, 0.83, 0.96, 1.5], "600 K": [1.0, 1.0, 1.1, 1.5], "900 K": [1.2, 1.2, 1.3, 1.5]}, "highest_power_factor_over_relaxation_time_1e10_W_per_m_K2_s": {"300 K": 4.7, "600 K": 15, "900 K": 25}, "doping_at_that_power_factor_per_cm3": {"300 K": 7e+20, "600 K": 5e+20, "900 K": 7e+20}, "seebeck_coefficient_at_that_power_factor_microvolt_per_K": {"300 K": 56, "600 K": 114, "900 K": 141}, "with_a_coefficient_of_at_least_100_microvolt_per_K": {"highest_power_factor_over_relaxation_time_1e10_W_per_m_K2_s": {"300 K": 4.2}, "doping_at_that_power_factor_per_cm3": {"300 K": 2e+20}, "seebeck_coefficient_at_that_power_factor_microvolt_per_K": {"300 K": 100}}, "gap_of_these_bands_eV": 1.82}, "ground_state": {"method": "r²SCAN+rVV10", "program": "dft", "energy_above_hull_meV_per_atom": 30, "magnetic_order": "none"}, "notes_on_the_results": {"notes": ["The bands have a gap of 1.82 eV, against a gap of 1.83 eV without spin–orbit coupling.", "Within 0.3 eV of their top, the valence bands have maxima at Γ (one valley).", "The sums count the calculated bands' states within 1.2 eV of the band edges, with BoltzTraP2's limit on the Fermi function's argument (fd._FD_XMAX) set to 60. For the second set, our script finds the mean squared velocity at each energy in bins of 0.005 meV, on up to eight randomly shifted k-meshes.", "BoltzTraP2 interpolated the bands from 561 k-points that symmetry leaves distinct, and misses further points near the edges by about 1 meV. The crystal's lattice planes lie up to 11.9 Å apart, so each k-point near a band edge was put on a line of 16 across the zone, at right angles to those planes. As a check, the sums were repeated with lines of half as many, and with a Fourier series that is smoother from one line to the next, each time with other random shifts. That changes the given tables of Seebeck coefficients and conductivities by 4% or less, with a coefficient's size taken as at least 86 μV/K and at most 500.", "The undoped values hang on the gap, and the coefficient above all on the assumption that electrons and holes have the same relaxation time. At 900 K they hold only for a perfect crystal, since a real one's defects can outnumber so few carriers. At 300 and 600 K so few carriers cross the gap that they aren't given.", "The highest power factor is sought among the dopings of 10¹⁷ to 10²¹ per cm³ that give the coefficient the carriers' own sign, and leave the Fermi level within 0.5 eV of the gap. At 300 K its coefficient is under 100 μV/K in size, so the carriers' own conduction of heat would leave a poor thermoelectric."]}, "run_times": {"this_property": ["r²SCAN single point, 2 runs (14 atoms): 11 s (24 k-points) and 21 s (112 k-points) on 4 vCPUs (AMD EPYC).", "r²SCAN single point with band energies (14 atoms, 24 k-points, bands at 70 k-points): 16 s on 16 vCPUs (AMD EPYC).", "r²SCAN single point with band energies (14 atoms, 24 k-points, bands at 9 k-points): 16 s on 4 vCPUs (AMD EPYC).", "r²SCAN+SOC single point with band energies, 3 runs (14 atoms, 24 k-points): from 16 s (bands at 32 k-points) to 56 s (bands at 131 k-points) on 16 vCPUs (AMD EPYC), summing to 1.9 min.", "r²SCAN+SOC single point with band energies, 2 runs (14 atoms, 24 k-points, bands at 182 k-points): 62 s to 3.2 min each on 16 vCPUs (Intel Xeon).", "BoltzTraP2, band interpolation and Boltzmann transport, 3 runs (14 atoms, 12 bands): from 10 s (297 irreducible k-points) to 16 s (561 irreducible k-points) on 4 vCPUs (AMD EPYC), summing to 40 s.", "BoltzTraP2, band interpolation and search for valleys (14 atoms, 12 bands, 203 irreducible k-points): 2 s on 4 vCPUs (AMD EPYC).", "Together these used 1.8 vCPU-hours."]}}